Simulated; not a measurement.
{"title": "A matched pair for the selective deposition of Ru: Ru(C₆H₆)(chd), with no inhibitor, on Cu(111) and on SiOCH", "precursor": "Ru(C₆H₆)(chd) [(benzene)(1,3-cyclohexadiene)ruthenium]", "co-reactant": "H₂ [hydrogen]", "series": ["Selective deposition: each precursor, with no inhibitor, on two surfaces. The first is bare Cu(111), and the second is methylated amorphous SiO₂ (a model of SiOCH), with 2.8 Si–CH₃ and 1.4 OH per nm²"], "method": "Plane-wave PAW DFT, on periodic slabs. Learned potentials quenched any glass and proposed the poses and paths, and r²SCAN+rVV10 refined the lowest, so it gives the structures, bond lengths and charges. The other functionals' energies are single points on those structures, with hybrids only where the slab has a gap. A lower pose or path may exist, and only a few sorts of first reaction were searched.", "known_errors": "Such calculations failed our test of whether they predict a measured selectivity. A kinetic rule, which we fixed beforehand, turned their energies into a call of growth on one surface, on the other, or with no selectivity. It was right for 22 of 50 published cases (44%), where always saying “no selectivity” is right for 25. Of the 25 selective cases it got 6 and had 3 backwards, and it called 9 of the other 25 selective. Where all the functionals agreed it was right for 19 of 38. On 24 further cases it got 11, as does that same guess. This tests the slabs, the energies and that rule together, and says nothing of any one energy's accuracy. The simpler comparisons of rates that are given here weren't tested themselves, and neither they nor the methods' agreement should be read as a forecast of whether or where a film grows. Each surface is one small, ideal patch, which is taken to stay as it is. A rate is that of the most reactive site that was found, however scarce, so a face with few such sites can seem as reactive as one with many. Steps, grain boundaries, dirt, later reactions, the precursor's decomposition in the gas and the growth of nuclei are left out, so a ratio of first steps' rates isn't a film's selectivity. This method's transition states missed our check against measurements: r²SCAN+rVV10 put 18 of 19, mostly of small molecules on silicon and metals, lower against the gas than experiments do, and was off by 0.38 eV on average (76% of their mean size, or 3.7 decades in a rate at 250 °C), and rev-vdW-DF2 by 0.30 eV (59%). A second check judged r²SCAN+rVV10's mean errors by pass marks that we fixed beforehand. Its measurements are mostly of small molecules, and its desorptions mostly of weakly bound ones, near 200 K. The 55 free-energy barriers to desorption from metals were 22% off, mostly too high, which passes, but is no better than guessing one value for all (rev-vdW-DF2 was 30% off, mostly too low, and misses). Without Au and Ag r²SCAN+rVV10's error is 32%, which would miss. The 31 on bare oxides and graphite were 18% off, which passes (rev-vdW-DF2 was 29% off, and misses). The 20 prefactors of desorption were 1.5 decades off, mostly too high, which only just passes, but is no better than guessing one value for all. The 16 free-energy barriers to a first reaction on metals were 26% off, mostly too low, which misses (rev-vdW-DF2 was 26% off, mostly too low, and misses). The 14 free-energy barriers to a layer's decomposition on metals were 51% off, mostly too high, which misses, and is no better than guessing one value for all (rev-vdW-DF2 was 50% off, and misses). The worst was four times too high, in a perfect layer that left its fragments no free site, and 3 more layers gave no value. The 10 chances that a precursor reacts at a collision were 4.2 decades off, too high in 8, which misses, and is no better than guessing one value for all (rev-vdW-DF2 was 4.0 decades off, too high in 8, and misses). About half of those references are our estimates from the dose that saturates a face, whereas the calculation is for its best site. The 12 chances that H₂ or CH₄ reacts at a collision with a metal were 1.6 decades off, too high in 12, which passes (rev-vdW-DF2 was 1.0 decades off, too high in 10, and passes). The 43 full layers' densities were 27% off, which misses. On metals the outcome was right for 42 of 43 molecules that react on heating, and 18 of 27 that leave whole, which misses. Another 5 of its slowest cases hadn't ended. No rate was checked for a precursor of Mo, Ru or Hf, on a native oxide, or for any precursor on a layer. The SiOCH slab may not be in its lowest form. ", "definitions": "Energies are electronic ones, in eV, with no zero-point term. A binding energy, a top and a reaction energy count from the surface and the molecule apart, and are negative where they lie lower. A reaction's top is its highest saddle, or what stands in for one, and its products may lie higher still. Its barrier is that top above the whole molecule's bound state, as it's given. No barrier was searched between that state and the gas or a path's start, so the desorption barrier is taken as the binding's size. A reaction's values are those of the site where its path was followed, and its product may lie lower at another. A table of the fastest reaction's rates takes each method's own fastest at each temperature. A star marks what is bound to the surface, and ·H a molecule or ligand that has taken up a hydrogen.", "rates": {"about": "Rates are by transition-state theory, from each named method's energies on r²SCAN+rVV10's structures, with a value for each temperature. The spread is the range of the methods' logarithms. rev-vdW-DF2 and optB88-vdW are close kin, so their agreement shows little. Gases are ideal, with their translation, rigid rotation, symmetry number and spin. Calculated vibrations are r²SCAN+rVV10's harmonic ones, of the whole molecule and of the surface's light atoms that it engages. A small imaginary one counts as real, and any under 50 cm⁻¹ is raised to that. Estimated vibrations come from a rule of ours, which turns a gas's rigid motions into soft vibrations and is fitted to calculated ones, so their prefactors are only typical ones. On 919 calculated states, most of them outside that fit, it misses the free energy's thermal part by 12% on average (about 13-fold in a rate at 280 °C), and by far more with bulky ligands, so it's shifted to match a like calculated state where there is one. Where H₂ meets a precursor's fragment, the estimate for a top or an added product is instead the median of the like calculated ones, which misses those by 7% on average. Every site is taken to cover 0.2 nm², to match the calculated one, to ignore its neighbours and to trap each molecule that strikes it while it's empty. Desorption follows from that by detailed balance. “At once” marks a constant over kT/h, about 10¹³ s⁻¹, where this theory fails and no spread is given. A reaction's rate is how fast an unreacted site is converted for good, if that were its only reaction. A product can fall back until its by-product leaves, or until a further step uses it up, which is assumed to take a second. Only the time that a site spends unreacted is counted, so a rate can exceed that step's. An H atom that splits off an arriving molecule on a metal is assumed not to return. The rate includes the wait for a molecule, so it can't exceed the collisions, and methods that all reach that limit may still differ on the barrier. Tunnelling, other conformers and a weakly bound molecule's free gliding are left out, so the spread isn't the whole error. These are single steps on an ideal face, and not rates of growth.", "celsius": [150, 250, 350], "pressures_Pa": {"precursor": 10, "co-reactant": 100}}, "surfaces": {"Cu(111)": {"is": "bare Cu(111)", "work_function_eV": {"r²SCAN+rVV10": 4.93}}, "SiOCH": {"is": "methylated amorphous SiO₂ (a model of SiOCH), with 2.8 Si–CH₃ and 1.4 OH per nm²", "note": "This is one patch of 1.5 nm² of one glass, whose sites differ from each other and from other patches'. It has strained small rings, and hollows about 5 Å deep. Its methyls are all on top, where a real low-k film also has them inside, and often pores.", "slab's_band_edges_from_the_vacuum_eV": {"r²SCAN+rVV10": {"highest_filled": -7.73, "lowest_empty": -1.43}, "HSE06-D3(BJ)": {"highest_filled": -8.57, "lowest_empty": -1.24}}}}, "precursor_on_the_clean_surfaces": {"Cu(111)": {"cell": "0.88 nm², 64 atoms before the gas, 4×4 k-points and 510 eV", "whole_molecule": {"shortest_distances_Å": {"its C to the face's Cu": 2.81}, "bader_charge_of_the_bound_molecule_e": 0.05, "binding_energy_eV": {"r²SCAN+rVV10": -0.95, "rev-vdW-DF2": -0.67, "optB88-vdW": -0.81, "spread": "0.28 eV (29%)"}, "vibrations": "calculated", "desorption": {"log10_prefactor_per_second_at_250_C": 17.0, "log10_rate_constant_per_second": {"r²SCAN+rVV10": [6.9, 8.8, 10.1], "rev-vdW-DF2": [10.2, 11.5, 12.4], "optB88-vdW": [8.6, 10.2, 11.3], "spread": [3.3, 2.7, 2.3]}}}, "fastest_reaction_by_r²SCAN+rVV10_at_250_C": {"equation": "Ru(C₆H₆)(chd) → C₁₂H₁₃Ru* + H*, by C–H scission", "doubts": ["Some of these results are doubtful; see the notes after them."], "sort": "scission of one of its C–H bonds", "lengths_at_its_top_Å": {"C–H, parting": 1.78}, "bader_charge_of_the_gas's_atoms_at_its_end_e": -0.6, "barrier_eV": {"r²SCAN+rVV10": 0.93, "rev-vdW-DF2": 0.98, "optB88-vdW": 1.04, "spread": "0.11 eV (12%)"}, "top_eV": {"r²SCAN+rVV10": -0.02, "rev-vdW-DF2": 0.31, "optB88-vdW": 0.23, "spread": "0.33 eV"}, "reaction_energy_eV": {"r²SCAN+rVV10": -1.02, "rev-vdW-DF2": -0.47, "optB88-vdW": -0.52, "spread": "0.55 eV (54%)"}, "vibrations": "calculated", "log10_prefactor_per_second_at_250_C": 12.6, "notes_on_the_results": {"doubts": ["By r²SCAN+rVV10 at 250 °C its H could return within a second, so its rate holds only if that H is carried off.", "Its reaction energy is that of a lower form of the product, to which no way was calculated."]}}, "log10_rate_of_the_fastest_reaction_per_site_per_second": {"r²SCAN+rVV10": [1.2, 0.8, 0.6], "rev-vdW-DF2": [-2.7, -2.3, -2.0], "optB88-vdW": [-1.8, -1.6, -1.4], "spread": [3.9, 3.1, 2.6]}, "other_reactions": [{"equation": "Ru(C₆H₆)(chd) → Ru(chd)* + C₆H₆*", "no_result": "DFT followed it, but its top, its product or its rate was unsound, so its values are left out. As calculated it wasn't clearly faster than those that are given, though it might be."}]}}, "co_reactant_on_the_clean_surface": {"Cu(111)": {"cell": "0.88 nm², 64 atoms before the gas, 4×4 k-points and 510 eV", "whole_molecule": {"shortest_distances_Å": {"its H to the face's Cu": 2.99}, "bader_charge_of_the_bound_molecule_e": -0.01, "binding_energy_eV": {"r²SCAN+rVV10": -0.04, "rev-vdW-DF2": -0.04, "optB88-vdW": -0.06, "spread": "0.02 eV"}, "vibrations": "calculated", "desorption": {"log10_prefactor_per_second_at_250_C": 11.4, "log10_rate_constant_per_second": {"r²SCAN+rVV10": [11.9, 11.8, 11.7], "rev-vdW-DF2": [12.0, 11.9, 11.8], "optB88-vdW": [11.8, 11.7, 11.6], "spread": [0.2, 0.2, 0.2]}}}, "fastest_reaction_by_r²SCAN+rVV10_at_250_C": {"equation": "H₂ → H* + H*", "doubts": ["Some of these results are doubtful; see the notes after them."], "sort": "scission of its H–H bond", "lengths_at_its_top_Å": {"H–H, parting": 0.91}, "bader_charge_of_the_gas's_atoms_at_its_end_e": -0.6, "barrier_eV": {"r²SCAN+rVV10": 0.37, "rev-vdW-DF2": 0.57, "optB88-vdW": 0.68, "spread": "0.31 eV (84%)"}, "top_eV": {"r²SCAN+rVV10": 0.33, "rev-vdW-DF2": 0.53, "optB88-vdW": 0.62, "spread": "0.29 eV (88%)"}, "reaction_energy_eV": {"r²SCAN+rVV10": -0.73, "rev-vdW-DF2": -0.38, "optB88-vdW": -0.28, "spread": "0.45 eV (62%)"}, "vibrations": "calculated", "log10_prefactor_per_second_at_250_C": 9.6, "notes_on_the_results": {"doubts": ["By r²SCAN+rVV10 at 250 °C its H could return within a second, so its rate holds only if that H is carried off.", "Its reaction energy is that of a lower form of the product, to which no way was calculated."]}}, "log10_rate_of_the_fastest_reaction_per_site_per_second": {"r²SCAN+rVV10": [0.7, 1.4, 1.8], "rev-vdW-DF2": [-1.7, -0.6, 0.2], "optB88-vdW": [-2.8, -1.5, -0.6], "spread": [3.5, 2.9, 2.4]}}}, "co_reactant_on_what_the_precursor_leaves_at_250_C": {"SiOCH": {"the_fragment": "It's the product of O–H* + Ru(C₆H₆)(chd) → O–Ru(C₆H₆)(chd·H)*. The fragment is taken as given. By r²SCAN+rVV10 at 250 °C and 10 Pa it forms at 10^-5.1 s⁻¹ for each site, and falls back at 10^4.5 s⁻¹. ·H₂ marks a ligand that has taken up two hydrogens. An atom that is called the face's may be the fragment's.", "cell": "1.45 nm², 136 atoms before the gas, 1×1 k-points and 540 eV", "whole_molecule": {"shortest_distances_Å": {"its H to the face's H": 2.45}, "bader_charge_of_the_bound_molecule_e": 0.0, "binding_energy_eV": {"r²SCAN+rVV10": -0.07, "rev-vdW-DF2": -0.07, "optB88-vdW": -0.1, "HSE06-D3(BJ)": -0.08, "ωB97M-V": -0.09, "spread": "0.03 eV"}, "vibrations": "calculated", "desorption": {"log10_rate_constant_per_second": {"r²SCAN+rVV10": ["at once", "at once", 13.0], "rev-vdW-DF2": ["at once", 13.0, 13.0], "optB88-vdW": [12.7, 12.8, 12.8], "HSE06-D3(BJ)": [12.9, 12.9, 12.9], "ωB97M-V": [12.9, 12.9, 12.8], "spread": [null, null, 0.2]}}}, "fastest_reaction_by_r²SCAN+rVV10_at_250_C": {"equation": "Ru(C₆H₆)(chd·H)* + H₂ → Ru(chd·H)(H₂)* + C₆H₆, with further changes of bonds", "sort": "displacement of the fragment's C₆H₆", "lengths_at_its_top_Å": {"Ru–C, parting": 2.57, "Ru–H, forming": 1.82}, "barrier_eV": {"r²SCAN+rVV10": 1.22, "rev-vdW-DF2": 1.24, "optB88-vdW": 1.21, "HSE06-D3(BJ)": 1.13, "ωB97M-V": 1.24, "spread": "0.11 eV (9%)"}, "top_eV": {"r²SCAN+rVV10": 1.15, "rev-vdW-DF2": 1.17, "optB88-vdW": 1.11, "HSE06-D3(BJ)": 1.04, "ωB97M-V": 1.15, "spread": "0.13 eV (11%)"}, "reaction_energy_with_the_by_product_in_the_gas_eV": {"r²SCAN+rVV10": 1.21, "rev-vdW-DF2": 1.12, "optB88-vdW": 1.19, "HSE06-D3(BJ)": 1.16, "ωB97M-V": 1.36, "spread": "0.24 eV (20%)"}, "desorption_barrier_of_the_by_product_eV": {"r²SCAN+rVV10": 0.55, "rev-vdW-DF2": 0.46, "optB88-vdW": 0.64, "HSE06-D3(BJ)": 0.56, "ωB97M-V": 0.6, "spread": "0.18 eV (33%)"}, "vibrations": "calculated", "log10_prefactor_per_second_at_250_C": 12.2, "notes_on_the_results": {"doubts": ["Bonds other than its own changed too, and the energies include that.", "A path with a saddle 0.27 eV lower was passed over, for its poorer product or its other stages."]}}, "log10_rate_of_the_fastest_reaction_per_site_per_second": {"r²SCAN+rVV10": [-8.3, -5.7, -3.9], "rev-vdW-DF2": [-8.4, -5.8, -4.0], "optB88-vdW": [-7.8, -5.2, -3.5], "HSE06-D3(BJ)": [-7.0, -4.6, -3.0], "ωB97M-V": [-8.3, -5.6, -3.9], "spread": [1.4, 1.2, 1.0]}, "other_reactions": [{"equation": "Ru(C₆H₆)(chd·H)* + H₂ → RuH(C₆H₆)(chd·H)* + H*, with that H on an atom that held the fragment", "r²SCAN+rVV10": {"top_eV": 1.23}, "notes_on_the_results": {"doubts": ["At its path's end the fragment's metal has lost its last bond to the face, which the equation doesn't show."]}}, {"equation": "Ru(C₆H₆)(chd·H)* + H₂ → RuH(C₆H₆)* + chd·H₂", "doubts": ["Some of these results are doubtful; see the notes after them."], "r²SCAN+rVV10": {"top_eV": 1.36, "reaction_energy_with_the_by_product_in_the_gas_eV": 0.9, "the_same_with_the_product_settled_to_a_lower_form_which_the_rates_do_not_use_eV": 0.66}, "notes_on_the_results": {"doubts": ["Its top has no imaginary vibration among the atoms that were moved, so it's very flat, or needs more of the face to move.", "Its saddle is very loose, or another motion's."]}}]}}, "comparison": {"about": "These are calculated steps on ideal slabs, and no forecast of whether or where a film grows, even where the methods agree. A rule that we built on such steps called 22 of 50 published cases of selective deposition rightly (44%), where always saying “no selectivity” gets 25. What follows comes from the same states as the rates above. The precursor's uptake is how often an empty site gains it for at least a second. Where the bound molecule stays that long, every collision is assumed to count, less any that a calculated saddle before that state turns back. Otherwise it's the collisions times the chance of its likeliest reaction that leaves its central atom there. It has a range where a product can fall back or carry that atom off, or where the whole molecule, if it ignored its neighbours, would fill most sites but leaves within a second, as the further step that uses that state up takes a second or no time. Where r²SCAN+rVV10 has a by-product leave within that second, its calculated exit is the further step, and gives no range.", "log10_of_the_precursor's_uptake_on_Cu(111)_over_that_on_SiOCH": {"r²SCAN+rVV10": ["6.9 to 9.3", "5.9 to 10.4", "5.3 to 11.2"], "rev-vdW-DF2": ["4.1 to 7.5", "3.7 to 8.9", "3.4 to 9.9"], "optB88-vdW": ["1.2 to 4.0", "1.3 to 6.1", "1.5 to 7.6"], "spread": [5.7, 4.6, 3.8]}, "at_250_C": "By r²SCAN+rVV10, on Cu(111) the precursor is taken up by reacting (Ru(C₆H₆)(chd) → C₁₂H₁₃Ru* + H*, by C–H scission), at about 10^1 s⁻¹. On Cu(111) that holds only if the H that it loses doesn't return. On SiOCH the precursor is taken up by reacting (O–H* + Ru(C₆H₆)(chd) → O–Ru(C₆H₆)(chd·H)*), at about 10^-10 s⁻¹, or at about 10^-5 s⁻¹ if that product, which can fall back, is used up at once. On SiOCH that reaction may have an easier way than the one that is given, so the rate may be too low. Its calculated uptake is at least tenfold faster on Cu(111) by all 3 methods."}, "run_times": {"about": "Measured hours of all the calculations that this pair draws on, most of which other records share. A card is a GPU.", "programs": ["dft", "dft", "PET-MAD-S 1.6.0", "dft-python", "simple-dftd3 1.7"], "r²SCAN+rVV10": {"core_hours": 1973.19, "card_hours": 0.27}, "rev-vdW-DF2": {"core_hours": 36.57}, "optB88-vdW": {"core_hours": 37.83}, "HSE06-D3(BJ)": {"core_hours": 21.13, "card_hours": 0.11}, "ωB97M-V": {"core_hours": 86.46, "card_hours": 0.26}, "searches, and other runs": {"core_hours": 324.1, "card_hours": 0.23}}}